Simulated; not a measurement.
{"formula": "NH4(H2O2)F", "space_group": "Pnma", "property": "spin–orbit splittings at the band edges", "method": {"name": "r²SCAN with spin–orbit coupling", "program": "dft", "known_error": "In our tests on 11 semiconductors with no atom heavier than tellurium, r²SCAN's split-off energies were typically 5% under the measured ones (in Carrier and Wei, arXiv:cond-mat/0403409), while its gaps are usually too narrow, and its spin splittings have had only one test against measurement (Sakano et al., arXiv:1205.3005)."}, "notes": ["The bands, and so the gap, were made self-consistent with spin–orbit coupling, with no atom moved.", "The crystal has an inversion, which with time reversal keeps every level twofold, so no band's spins are split.", "Coordinates of k are in the reciprocal axes of the conventional cell.", "The remaining notes are on the crystal's structure and ground state.", "In a crystal of molecules, the gap in r²SCAN+rVV10 was typically 35 to 45% narrower than by G₀W₀ in our tests."], "values": {"r²SCAN_gap_without_the_coupling_eV": 4.58, "r²SCAN_gap_with_the_coupling_eV": 4.58, "valence_top_at": "Γ", "conduction_bottom_at": "near k = (0, 0, 0.48)", "valence_spin_splitting_meV": 0, "valence_spin_splitting_coefficient_α_eV_Å": 0, "conduction_spin_splitting_meV": 0, "conduction_spin_splitting_coefficient_α_eV_Å": 0}, "structure": {"cell": {"a": 7.65, "b": 9.048, "c": 4.36}, "sites": [["N", "4c", 0.1947, 0.25, 0.225], ["H", "4c", 0.2677, 0.25, 0.0254], ["H", "4c", 0.2782, 0.25, 0.4128], ["H", "8d", 0.0185, 0.5957, 0.2721], ["H", "8d", 0.117, 0.157, 0.2331], ["O", "8d", 0.0298, 0.5019, 0.6596], ["F", "4c", 0.4076, 0.25, 0.7165]], "relaxed_in": "r²SCAN+rVV10", "starting_structure": "a measured one from the Crystallography Open Database"}, "ground_state": {"method": "r²SCAN+rVV10", "program": "dft", "energy_above_hull_meV_per_atom": 271, "magnetic_order": "none"}, "notes_on_the_results": {"notes": ["Without the coupling, neither edge is a threefold level that lies clear of the other bands, so no split-off energy is given.", "The remaining notes are on the crystal's structure and ground state.", "Its volume ends 8% smaller than in the measured structure from which it began. The calculation leaves out thermal and zero-point expansion."]}, "run_times": {"this_property": ["r²SCAN single point (40 atoms, 36 k-points): 13 s on 4 vCPUs (Intel Xeon).", "r²SCAN single point (40 atoms, 120 k-points): 9 s on 16 vCPUs (Intel Xeon).", "r²SCAN single point with band energies, 4 runs (40 atoms, 36 k-points): from 7 s (bands at 20 k-points) to 16 s (bands at 27 k-points) on 16 vCPUs (Intel Xeon), summing to 43 s.", "r²SCAN+SOC single point with band energies (40 atoms, 36 k-points, with a search for the band edges over many further k-points): 15 s on 16 vCPUs (Intel Xeon).", "Together these used 19 vCPU-minutes."]}}